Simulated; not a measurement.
{"formula": "Ti3Pd3Au2", "space_group": "P4/mmm", "property": "magnetic moments under pressure", "method": {"name": "r²SCAN, from cells of slightly less and more volume with the shape and atoms relaxed, at 0 K", "program": "dft", "known_error": "In our tests of r²SCAN on three strongly magnetic metals, the net moment's fall with pressure was within 12% of the measured one in two of them, but three times too small in YFe₂, and in 29 crystals whose d ln m/d ln V was 1 or more, another meta-GGA found no magnetic order in half, and typically differed by a factor of two in the rest."}, "notes": ["The values leave out spin–orbit coupling.", "The remaining notes are on the crystal's structure and ground state.", "r²SCAN can give a metal moments that are too large, or that the real one lacks, and can choose the wrong order."], "caution": "The crystal's structure or ground state is in some doubt; see the notes after the results.", "structure": {"cell": {"a": 3.326, "c": 11.543}, "sites": [["Ti", "1a", 0, 0, 0], ["Ti", "2h", 0.5, 0.5, 0.3674], ["Pd", "1b", 0, 0, 0.5], ["Pd", "2g", 0, 0, 0.2605], ["Au", "2h", 0.5, 0.5, 0.1248]], "relaxed_in": "r²SCAN", "starting_structure": "a calculated one, made by putting other elements into a structure from the Materials Project or the Crystallography Open Database and relaxing it with the learned potential PET-OMat"}, "values": {"log_moment_slope_with_log_volume": 2.37, "hydrostatic_bulk_modulus_GPa": 171}, "ground_state": {"method": "r²SCAN", "program": "dft", "energy_above_hull_meV_per_atom": 40, "magnetic_order": "antiferromagnetic", "kind_of_order_is_decided_in_this_method": false}, "notes_on_the_results": {"notes": ["With 2% less and more volume (steps of 0.02 in ln V), and the shape and atoms relaxed, in the same magnetic order, the pressure changes by +3.59 and −3.25 GPa, which is a bulk modulus of 171 GPa. Each 1% of volume changes a by 0.34% and c by 0.31%.", "The integral of the spin density's size, which is 0.09 μB per atom, changes by −4.55% when squeezed and by +4.91% when stretched, so d ln m/d ln V is 2.37.", "The remaining notes are on the crystal's structure and ground state.", "The magnetic order is undecided, since the lowest states are too close to rank with confidence."]}, "run_times": {"this_property": ["r²SCAN relaxation in a fixed cell, 7 runs (16 atoms, 484 k-points, spin-polarised): from 44 s (2 steps) to 93 s (4 steps) on 16 vCPUs (AMD EPYC), summing to 7.2 min."]}}